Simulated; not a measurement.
{"subject": "A step of wet etching: the Si–Si bond of SiH₂(OH)–SiH₃, attacked in water by HF₂⁻, with 3 further water molecules", "context": "The cluster is a free molecule that stands for one site of silicon, with no lattice to hold it. The etchant is met in buffered and dilute HF. Clusters and etchants are crossed systematically, so this needn't be a workable etch, and one step's rate isn't a film's etch rate.", "cluster_smiles": "O[SiH2:1][SiH3:2]", "etchant_smiles": "[F-:3].F", "numbered_atoms": "1 is the centre, 2 leaves it, and 3 or an atom like it attacks. Protons on N, O, S and halogens are free to move, so the names are of the starting forms.", "total_charge": -1, "method": {"search": "A learned potential (OrbMol-v2), with a correction for the solvent that we fitted to DFT, searched at random for the complexes, intermediates and saddles, with protons passing directly or by way of the other molecules. It kept only paths on which the named etchant breaks the named bond, though a water may bind the centre too, and which leave the cluster's other bonds whole. So an attack by another of the molecules, on another bond or on a capping group may be faster. Most of that search ran on a quicker network that we taught to copy the potential, which then refined the lowest. All structures are closed shells, so no path by way of radicals, or of the solid's own electrons and holes, was searched.", "structures_and_vibrations": "B3LYP-D4 in PySCF, in a C-PCM continuum of water with SMD's radii (but at least 2 Å for metals), then converged the lowest candidates, followed each saddle downhill to both its ends by relaxations in short steps, and gave the vibrations, by differences of its forces. Its basis is def2-SVP on H to F, and def2-TZVP on heavier atoms without the main groups' f functions, with diffuse functions on N, chalcogens and halogens. Every structure, vibration and energy here is from DFT or beyond. ", "energies": "Final energies are single points by PySCF, in the def2-TZVPD basis with density fitting, in SMD's continuum of water at 25 °C, with SMD18's radii for Br and I and at least 2 Å for each metal. Elements past Kr have def2's scalar-relativistic core potentials, and there is no other relativity, no spin–orbit coupling and no counterpoise correction. The second continuum is C-PCM, with 1.2 times the van der Waals radii (1.32 Å for H, and at least 2.4 Å for metals) and no surface tensions. The values in a vacuum are on the same structures. There most ions with two or more negative charges don't bind their last electrons, which only the basis holds in. CCSD(T) is a composite estimate of its basis limit in a vacuum, with ωB97M-V's solvation energy added: Hartree–Fock in quadruple zeta, MP2's correlation extrapolated from triple and quadruple zeta (both by PySCF), and Psi4's DLPNO-CCSD(T) less its local MP2 in triple zeta, with its normal cut-offs, but for a tight one on pairs and looser ones on triples. The bases are jun-cc-pV(n+d)Z for H, B to F and Al to Cl, cc-pwCVnZ for the d block, and aug-cc-pwCVnZ less its highest diffuse shell for the heavier p block, with core potentials from Cu on. The d block's outer cores and the heavier p block's d shells are correlated, and other cores are frozen. On 14 small reactions of ours, the local approximation was 0.014 eV (0.6% of their mean size) from canonical CCSD(T) on average, and at most 0.04 eV (3%), and bound every complex a little too weakly.", "charges_and_bond_orders": "Charges, Wiberg's bond orders (both in intrinsic atomic orbitals) and frontier levels are ωB97M-V's in SMD. Atoms are numbered by their lines in that point's own structure, and angles are in degrees.", "free_energies": "A free energy adds to each method's energy the zero-point and thermal terms of a rigid rotor and harmonic oscillator, with Grimme's free-rotor entropy for soft modes, at 1 mol/L. Each state is the lowest arrangement that was found for it, with no symmetry number or entropy of conformers, so values are for one bond. Changes of conformer and of hydrogen bonds, the moves of protons away from an intermediate's centre or within the reactants' and products' complexes, and a metal's uptake of water are all taken to be fast.", "barriers_and_rates": "The barrier is the largest rise in free energy along the path, from the separate reactants, their complex, or any intermediate that is reached before that rise's top. B3LYP-D4, with estimated thermal terms, judges which minima off the path are so reached. But where such a minimum seemed deep enough to raise the barrier, and its way in lay within about 30 kJ/mol of that top, ωB97M-V at 25 °C settles it for all methods. Every method's barrier is along the path that is lowest by ωB97M-V, which needn't be its own lowest. Rates are Eyring's, with no tunnelling or recrossing. The continuum is that of pure water at 25 °C at every temperature, which is a rough stand-in for a hot or concentrated bath, and its own entropy is counted in the energy. Bringing molecules together costs a gas's entropy here, so a barrier from the separate reactants probably grows too fast with temperature, by roughly 15 kJ/mol in 100 K, and these rates give no reliable activation energy."}, "known_errors": "These calculations missed their check against measurements, in every method. On 31 measured rates of molecules in water, ωB97M-V's barriers are 13 kJ/mol (17%) off on average, which is over a hundredfold in rate. It orders 49 of 53 clearly different pairs of molecules' rates rightly, but its differences are about as far off as the measured ones are large. Against 19 etch rates of Si, Ge and their compounds, each taken as one site's barrier, it's 27 kJ/mol (30%) off, and orders only 16 of 21 clear pairs rightly, so it doesn't predict selectivities. Its 22 activation energies are 30 kJ/mol (51%) too low on average. No molecule tested an oxidation, fluoride's attack on Si, or any bond of Si or Ge but Si–O, and nothing tested HfO₂, ZrO₂, a low-k film or any III–V compound but AlN. For Si–Si and Si–H bonds, ωB97M-V's barriers are 4 kJ/mol (5%) off on average against five etch rates of silicon, in baths with no oxidant. In our own tests, three new searches in place of the one, with an earlier and less thorough way of following them up, moved 102 barriers by 4 kJ/mol (6%) on average, 13 of them by over 10, and by at most 26. Converging and vibrating the structures again in a triple-zeta basis on every atom moved 21 smaller cases' barriers by 1.2 kJ/mol (1.4%) on average, and by at most 4. The forces leave out the grid's response. Adding it, on a finer grid, moved 34 structures' free energies by 0.3 kJ/mol on average (0.4% of a typical barrier), and by at most 3.", "separate_reactants": {"about": "The zero of every level is the cluster alone at 1 mol/L, and the etchant together with its waters at 1 mol/L, each in the continuum. The etchant's waters are arranged as in a further search, for forms with fewer hydrogen bonds, whose softer vibrations lower the free energy. ", "cluster": {"centre": "Si2", "centre's_charge": 0.87, "centre's_neighbours": [{"atoms": "Si2–Si3", "group": "SiH₃, which leaves", "length_ang": 2.346, "bond_order": 0.99, "charge": 0.37}, {"atoms": "Si2–O1", "group": "OH", "length_ang": 1.669, "bond_order": 0.75, "charge": -0.92, "hydrogen_bonds_accepted": 0, "angle_from_the_leaving_atom": 106}, {"atoms": "Si2–H5", "group": "H", "length_ang": 1.489, "bond_order": 0.91, "charge": -0.18, "angle_from_the_leaving_atom": 111}, {"atoms": "Si2–H6", "group": "H", "length_ang": 1.489, "bond_order": 0.9, "charge": -0.18, "angle_from_the_leaving_atom": 111}], "highest_filled_eV": -10.13, "lowest_empty_eV": 0.879}, "etchant_with_its_waters": {"molecules": "HF₂⁻ + 3 H₂O", "highest_filled_eV": -11.33, "imaginary_modes_counted_as_real_per_cm": ["52i"]}}, "mechanism": "associative: the centre takes a new group, and the bond breaks afterwards", "lowest_path_found": [{"point": "the reactants' complex", "molecules": "Si₂H₆O + HF₂⁻ + 3 H₂O", "free_energy_at_25_C_kJ_per_mol": {"ωB97M-V": 29.9, "PBE0-D3(BJ)": 24.8, "r²SCAN-D4": 20.4, "LC-ωPBE-D3(BJ)": 32.4, "CCSD(T)": 33.9, "ωB97M-V in C-PCM": 27.7}, "energy_without_thermal_terms_by_ωB97M-V_kJ_per_mol": -36.6, "centre": "Si2", "centre's_charge": 0.85, "centre's_neighbours": [{"atoms": "Si2–Si3", "group": "SiH₃, which leaves", "length_ang": 2.346, "bond_order": 0.99, "charge": 0.37}, {"atoms": "Si2–O1", "group": "OH", "length_ang": 1.662, "bond_order": 0.75, "charge": -0.89, "hydrogen_bonds_accepted": 2, "angle_from_the_leaving_atom": 106}, {"atoms": "Si2–H10", "group": "H", "length_ang": 1.489, "bond_order": 0.91, "charge": -0.17, "angle_from_the_leaving_atom": 111}, {"atoms": "Si2–H11", "group": "H", "length_ang": 1.489, "bond_order": 0.91, "charge": -0.17, "angle_from_the_leaving_atom": 111}]}, {"point": "saddle 1", "what": "Between the two ends of its descents, Si2–F4 forms.", "unstable_mode_per_cm": "79i", "that_mode_mostly_changes": ["Si2–F4"], "free_energy_at_25_C_kJ_per_mol": {"ωB97M-V": 62.0, "PBE0-D3(BJ)": 64.5, "r²SCAN-D4": 55.2, "LC-ωPBE-D3(BJ)": 70.3, "CCSD(T)": 70.8, "ωB97M-V in C-PCM": 54.8}, "energy_without_thermal_terms_by_ωB97M-V_kJ_per_mol": -14.6, "centre": "Si2", "centre's_charge": 0.89, "centre's_neighbours": [{"atoms": "Si2–Si3", "group": "SiH₃, which leaves", "length_ang": 2.343, "bond_order": 0.96, "charge": 0.35}, {"atoms": "Si2–O1", "group": "OH", "length_ang": 1.688, "bond_order": 0.69, "charge": -0.84, "hydrogen_bonds_accepted": 1, "angle_from_the_leaving_atom": 118}, {"atoms": "Si2–F4", "group": "F", "length_ang": 2.253, "bond_order": 0.16, "charge": -0.67, "hydrogen_bonds_accepted": 2, "angle_from_the_leaving_atom": 76}, {"atoms": "Si2–H10", "group": "H", "length_ang": 1.483, "bond_order": 0.9, "charge": -0.18, "angle_from_the_leaving_atom": 117}, {"atoms": "Si2–H11", "group": "H", "length_ang": 1.51, "bond_order": 0.85, "charge": -0.23, "angle_from_the_leaving_atom": 104}]}, {"point": "intermediate 1", "what": "an adduct", "molecules": "Si₂H₆OF⁻ + HF + 3 H₂O", "free_energy_at_25_C_kJ_per_mol": {"ωB97M-V": 40.7, "PBE0-D3(BJ)": 40.5, "r²SCAN-D4": 35.9, "LC-ωPBE-D3(BJ)": 44.9, "CCSD(T)": 49.7, "ωB97M-V in C-PCM": 31.3}, "energy_without_thermal_terms_by_ωB97M-V_kJ_per_mol": -29.7, "centre": "Si2", "centre's_charge": 0.92, "centre's_neighbours": [{"atoms": "Si2–Si3", "group": "SiH₃, which leaves", "length_ang": 2.358, "bond_order": 0.95, "charge": 0.31}, {"atoms": "Si2–O1", "group": "OH", "length_ang": 1.889, "bond_order": 0.44, "charge": -0.81, "hydrogen_bonds_accepted": 2, "angle_from_the_leaving_atom": 94}, {"atoms": "Si2–F4", "group": "F", "length_ang": 1.783, "bond_order": 0.41, "charge": -0.69, "hydrogen_bonds_accepted": 0, "angle_from_the_leaving_atom": 88}, {"atoms": "Si2–H10", "group": "H", "length_ang": 1.49, "bond_order": 0.9, "charge": -0.2, "angle_from_the_leaving_atom": 119}, {"atoms": "Si2–H11", "group": "H", "length_ang": 1.487, "bond_order": 0.9, "charge": -0.2, "angle_from_the_leaving_atom": 121}]}, {"point": "saddle 2", "what": "Between the two ends of its descents, Si2–Si3 breaks.", "unstable_mode_per_cm": "99i", "that_mode_mostly_changes": ["Si2–Si3"], "free_energy_at_25_C_kJ_per_mol": {"ωB97M-V": 69.8, "PBE0-D3(BJ)": 70.0, "r²SCAN-D4": 62.4, "LC-ωPBE-D3(BJ)": 90.7, "CCSD(T)": 83.1, "ωB97M-V in C-PCM": 63.4}, "energy_without_thermal_terms_by_ωB97M-V_kJ_per_mol": -0.8, "centre": "Si2", "centre's_charge": 1.33, "centre's_neighbours": [{"atoms": "Si2–Si3", "group": "SiH₃, which leaves", "length_ang": 3.048, "bond_order": 0.31, "charge": -0.21}, {"atoms": "Si2–O1", "group": "OH", "length_ang": 1.651, "bond_order": 0.75, "charge": -0.91, "hydrogen_bonds_accepted": 1, "angle_from_the_leaving_atom": 93}, {"atoms": "Si2–F4", "group": "F", "length_ang": 1.664, "bond_order": 0.53, "charge": -0.63, "hydrogen_bonds_accepted": 0, "angle_from_the_leaving_atom": 166}, {"atoms": "Si2–H10", "group": "H", "length_ang": 1.471, "bond_order": 0.87, "charge": -0.21, "angle_from_the_leaving_atom": 83}, {"atoms": "Si2–H11", "group": "H", "length_ang": 1.475, "bond_order": 0.86, "charge": -0.19, "angle_from_the_leaving_atom": 67}]}, {"point": "intermediate 2", "what": "an intermediate with the bond broken and a new group on the centre", "molecules": "SiH₃OF + SiH₃⁻ + HF + 3 H₂O", "free_energy_at_25_C_kJ_per_mol": {"ωB97M-V": 60.6, "PBE0-D3(BJ)": 62.1, "r²SCAN-D4": 52.9, "LC-ωPBE-D3(BJ)": 84.1, "CCSD(T)": 73.3, "ωB97M-V in C-PCM": 53.5}, "energy_without_thermal_terms_by_ωB97M-V_kJ_per_mol": -6.2, "centre": "Si2", "centre's_charge": 1.45, "centre's_neighbours": [{"atoms": "Si2–Si3", "group": "SiH₃, which leaves", "length_ang": 4.076, "bond_order": 0, "charge": -0.27}, {"atoms": "Si2–O1", "group": "OH", "length_ang": 1.629, "bond_order": 0.8, "charge": -0.91, "hydrogen_bonds_accepted": 1, "angle_from_the_leaving_atom": 69}, {"atoms": "Si2–F4", "group": "F", "length_ang": 1.631, "bond_order": 0.6, "charge": -0.6, "hydrogen_bonds_accepted": 0, "angle_from_the_leaving_atom": 172}, {"atoms": "Si2–H10", "group": "H", "length_ang": 1.473, "bond_order": 0.88, "charge": -0.2, "angle_from_the_leaving_atom": 70}, {"atoms": "Si2–H11", "group": "H", "length_ang": 1.472, "bond_order": 0.89, "charge": -0.2, "angle_from_the_leaving_atom": 83}]}, {"point": "saddle 3", "what": "Between the two ends of its descents, H17 moves from O6 to Si3.", "unstable_mode_per_cm": "202i", "that_mode_mostly_changes": ["Si3–H17", "O6–H17"], "free_energy_at_25_C_kJ_per_mol": {"ωB97M-V": 63.2, "PBE0-D3(BJ)": 61.5, "r²SCAN-D4": 50.0, "LC-ωPBE-D3(BJ)": 82.2, "CCSD(T)": 76.8, "ωB97M-V in C-PCM": 54.7}, "energy_without_thermal_terms_by_ωB97M-V_kJ_per_mol": 4.5, "centre": "Si2", "centre's_charge": 1.44, "centre's_neighbours": [{"atoms": "Si2–Si3", "group": "SiH₃, which leaves", "length_ang": 4.05, "bond_order": 0, "charge": -0.17}, {"atoms": "Si2–O1", "group": "OH", "length_ang": 1.626, "bond_order": 0.81, "charge": -0.91, "hydrogen_bonds_accepted": 1, "angle_from_the_leaving_atom": 77}, {"atoms": "Si2–F4", "group": "F", "length_ang": 1.632, "bond_order": 0.6, "charge": -0.6, "hydrogen_bonds_accepted": 0, "angle_from_the_leaving_atom": 170}, {"atoms": "Si2–H10", "group": "H", "length_ang": 1.474, "bond_order": 0.88, "charge": -0.2, "angle_from_the_leaving_atom": 80}, {"atoms": "Si2–H11", "group": "H", "length_ang": 1.472, "bond_order": 0.89, "charge": -0.2, "angle_from_the_leaving_atom": 65}], "other_changing_bonds": [{"atoms": "Si3–H17", "length_ang": 2.047, "bond_order": 0.36}, {"atoms": "O6–H17", "length_ang": 1.099, "bond_order": 0.55}]}, {"point": "the products' complex", "molecules": "SiH₃OF₂⁻ + SiH₄ + 3 H₂O", "free_energy_at_25_C_kJ_per_mol": {"ωB97M-V": -103.2, "PBE0-D3(BJ)": -74.8, "r²SCAN-D4": -93.9, "LC-ωPBE-D3(BJ)": -82.1, "CCSD(T)": -96.1, "ωB97M-V in C-PCM": -107.3}, "energy_without_thermal_terms_by_ωB97M-V_kJ_per_mol": -172.4, "centre": "Si2", "centre's_charge": 1.44, "centre's_neighbours": [{"atoms": "Si2–Si3", "group": "SiH₄, which leaves", "length_ang": 4.109, "bond_order": 0, "charge": 0.57}, {"atoms": "Si2–O1", "group": "OH", "length_ang": 1.692, "bond_order": 0.67, "charge": -0.88, "hydrogen_bonds_accepted": 1}, {"atoms": "Si2–F4", "group": "F", "length_ang": 1.772, "bond_order": 0.42, "charge": -0.65, "hydrogen_bonds_accepted": 1}, {"atoms": "Si2–F5", "group": "F", "length_ang": 1.748, "bond_order": 0.46, "charge": -0.69, "hydrogen_bonds_accepted": 0}, {"atoms": "Si2–H10", "group": "H", "length_ang": 1.485, "bond_order": 0.85, "charge": -0.24}, {"atoms": "Si2–H11", "group": "H", "length_ang": 1.484, "bond_order": 0.84, "charge": -0.26}]}], "barrier": {"at_25_C_kJ_per_mol": {"ωB97M-V": 69.8, "PBE0-D3(BJ)": 70.0, "r²SCAN-D4": 62.4, "LC-ωPBE-D3(BJ)": 90.7, "CCSD(T)": 83.1, "ωB97M-V in C-PCM": 63.4}, "range_over_the_methods_kJ_per_mol": 28.3, "that_range_as_percent_of_ωB97M-V's_barrier": 41, "by_ωB97M-V_it_runs": "from the separate reactants to saddle 2", "its_parts_by_ωB97M-V_kJ_per_mol": {"energy_in_a_vacuum": -65.4, "the_continuum": 64.6, "zero_point_energy": 10.6, "thermal_enthalpy": -6.4, "minus_T_times_entropy": 66.4}, "the_same_rise_by_the_structures'_B3LYP-D4_kJ_per_mol": 91.0}, "rates": [{"celsius": 25, "barrier_by_ωB97M-V_kJ_per_mol": 69.8, "log10_of_the_rate_per_second_with_1_mol_per_L_of_etchant": {"ωB97M-V": 0.6, "PBE0-D3(BJ)": 0.5, "r²SCAN-D4": 1.9, "LC-ωPBE-D3(BJ)": -3.1, "CCSD(T)": -1.8, "ωB97M-V in C-PCM": 1.7}, "log10_of_the_dilute_rate_constant_from_the_separate_reactants_by_ωB97M-V_L_per_mol_s": 0.6}, {"celsius": 80, "barrier_by_ωB97M-V_kJ_per_mol": 81.4, "log10_of_the_rate_per_second_with_1_mol_per_L_of_etchant": {"ωB97M-V": 0.8, "PBE0-D3(BJ)": 0.8, "r²SCAN-D4": 1.9, "LC-ωPBE-D3(BJ)": -2.3, "CCSD(T)": -1.1, "ωB97M-V in C-PCM": 1.8}}], "another_path": {"mechanism": "associative: the centre takes a new group, and the bond breaks afterwards", "points": ["the reactants' complex", "saddle 1", "intermediate 1", {"point": "saddle 4", "what": "Between the two ends of its descents, Si2–Si3 breaks, H15 moves from F4 to O8 and H20 moves from O8 to Si3.", "unstable_mode_per_cm": "79i", "that_mode_mostly_changes": ["Si2–Si3"], "free_energy_at_25_C_kJ_per_mol": {"ωB97M-V": 73.4, "PBE0-D3(BJ)": 74.3, "r²SCAN-D4": 66.1, "LC-ωPBE-D3(BJ)": 95.0, "CCSD(T)": 85.6, "ωB97M-V in C-PCM": 66.9}, "energy_without_thermal_terms_by_ωB97M-V_kJ_per_mol": 4.5, "centre": "Si2", "centre's_charge": 1.34, "centre's_neighbours": [{"atoms": "Si2–Si3", "group": "SiH₃, which leaves", "length_ang": 3.109, "bond_order": 0.27, "charge": -0.22}, {"atoms": "Si2–O1", "group": "OH", "length_ang": 1.654, "bond_order": 0.74, "charge": -0.89, "hydrogen_bonds_accepted": 1, "angle_from_the_leaving_atom": 96}, {"atoms": "Si2–F5", "group": "F", "length_ang": 1.656, "bond_order": 0.55, "charge": -0.62, "hydrogen_bonds_accepted": 0, "angle_from_the_leaving_atom": 164}, {"atoms": "Si2–H10", "group": "H", "length_ang": 1.471, "bond_order": 0.86, "charge": -0.2, "angle_from_the_leaving_atom": 81}, {"atoms": "Si2–H11", "group": "H", "length_ang": 1.473, "bond_order": 0.86, "charge": -0.19, "angle_from_the_leaving_atom": 65}], "other_changing_bonds": [{"atoms": "F4–H15", "length_ang": 1.047, "bond_order": 0.51}, {"atoms": "O8–H15", "length_ang": 1.343, "bond_order": 0.31}]}, "the products' complex"], "barrier_at_25_C_kJ_per_mol": {"ωB97M-V": 73.4, "PBE0-D3(BJ)": 74.3, "r²SCAN-D4": 66.1, "LC-ωPBE-D3(BJ)": 95.0, "CCSD(T)": 85.6, "ωB97M-V in C-PCM": 66.9}}, "other_minima": [{"point": "intermediate 3", "what": "an adduct", "molecules": "Si₂H₇OF + F⁻ + 3 H₂O", "free_energy_at_25_C_kJ_per_mol": {"ωB97M-V": 23.6, "PBE0-D3(BJ)": 24.9, "r²SCAN-D4": 20.4, "LC-ωPBE-D3(BJ)": 28.2, "CCSD(T)": 32.0, "ωB97M-V in C-PCM": 22.4}, "energy_without_thermal_terms_by_ωB97M-V_kJ_per_mol": -49.8, "centre": "Si2", "centre's_charge": 0.91, "centre's_neighbours": [{"atoms": "Si2–Si3", "group": "SiH₃, which leaves", "length_ang": 2.355, "bond_order": 0.96, "charge": 0.32}, {"atoms": "Si2–O1", "group": "OH₂", "length_ang": 2.059, "bond_order": 0.33, "charge": -0.75, "hydrogen_bonds_accepted": 0, "angle_from_the_leaving_atom": 91}, {"atoms": "Si2–F5", "group": "F", "length_ang": 1.729, "bond_order": 0.46, "charge": -0.67, "hydrogen_bonds_accepted": 0, "angle_from_the_leaving_atom": 93}, {"atoms": "Si2–H10", "group": "H", "length_ang": 1.481, "bond_order": 0.91, "charge": -0.18, "angle_from_the_leaving_atom": 119}, {"atoms": "Si2–H11", "group": "H", "length_ang": 1.481, "bond_order": 0.91, "charge": -0.18, "angle_from_the_leaving_atom": 120}], "imaginary_modes_counted_as_real_per_cm": ["12i"]}], "net_reaction": {"about": "That bond's reaction with the neutral reagent, between separate molecules in the continuum with no explicit water, each at 1 mol/L but for water, which is pure. Against eight measured equilibria, ωB97M-V's net reactions are 28 kJ/mol (109%) too favourable for the four in which HF replaces a borate's OH, and 6 (47%) off on average for the rest. Against the NBS tables (Wagman et al., J. Phys. Chem. Ref. Data 11, Suppl. 2, 1982), ωB97M-V in SMD hydrates a lone HF 14 kJ/mol (43%) too weakly, and a water 4 kJ/mol (16%) too strongly, which by itself makes the side with HF too high.", "smiles": "F + O[SiH2][SiH3] >> O[SiH2]F + [SiH4]", "free_energy_at_25_C_kJ_per_mol": {"ωB97M-V": -153.3, "PBE0-D3(BJ)": -130.8, "r²SCAN-D4": -148.1, "LC-ωPBE-D3(BJ)": -138.0, "CCSD(T)": -148.4, "ωB97M-V in C-PCM": -154.7}, "energy_without_thermal_terms_by_ωB97M-V_kJ_per_mol": -148.9}, "other_saddles_or_held_points": {"about": "These are the structures' own B3LYP-D4 energies, with no thermal terms, above the reactants' complex. None is on the paths above.", "list": [{"between": ["the reactants' complex", "intermediate 3"], "is_a_saddle": false, "energy_kJ_per_mol": 52.8, "changing_bonds_ang": ["Si–F 3.28"]}, {"between": ["intermediate 3", "a side reaction's product"], "is_a_saddle": true, "energy_kJ_per_mol": 67.1, "changing_bonds_ang": ["O–Si 1.90", "Si–F 2.78"]}, {"between": ["an intermediate with the bond broken and a new group on the centre", "a side reaction's product"], "is_a_saddle": true, "energy_kJ_per_mol": 85.3, "changing_bonds_ang": ["O–Si 2.06", "Si–Si 3.19"]}, {"between": ["an intermediate with the bond broken and a new group on the centre", "an adduct"], "is_a_saddle": true, "energy_kJ_per_mol": 85.6, "changing_bonds_ang": ["Si–Si 3.19"]}]}, "starts_in_the_search": 8565, "series": ["Si–SiH₃, with H or OH on the centre, in which what changes is the number of OH groups on the centre", "MH₂(OH)–M′H₃, in which what changes is the elements M and M′", "SiH₂(OH) bound to a larger piece of Si or SiGe, in which what changes is the group that leaves", "SiH₂(OH) bound to a substituted Si, in which what changes is the group that leaves", "SiH₂(OH) bound to a dopant, in which what changes is the group that leaves", "SiH₂(OH)–SiH₃ with each etchant"], "structures_ang": {"the separate cluster": ["O 1.200 1.192 0.939", "Si -0.329 0.684 0.506", "Si -0.036 -1.177 -0.893", "H 1.281 1.957 1.530", "H -1.120 0.325 1.715", "H -1.060 1.772 -0.199", "H 0.677 -2.265 -0.173", "H -1.366 -1.682 -1.326", "H 0.752 -0.807 -2.098"], "the reactants' complex": ["O 0.293 -0.546 0.372", "Si 1.588 -1.587 0.390", "Si 2.821 -1.140 -1.555", "F -3.156 1.470 1.326", "F -2.332 2.234 -0.666", "O 0.375 2.252 -0.123", "O -1.544 -0.441 2.262", "O -1.531 -0.164 -1.777", "H -2.154 0.278 1.963", "H 1.122 -3.001 0.413", "H 2.415 -1.371 1.609", "H 3.299 0.268 -1.555", "H 4.001 -2.042 -1.627", "H 1.982 -1.355 -2.763", "H -2.768 1.851 0.359", "H -0.576 2.354 -0.340", "H 0.459 1.292 0.049", "H -0.370 -0.539 1.128", "H -1.184 -0.135 3.109", "H -0.861 -0.381 -1.097", "H -1.878 0.702 -1.476"], "saddle 1": ["O -0.786 0.633 -1.122", "Si 0.330 -0.541 -1.597", "Si 2.594 -0.170 -1.118", "F 0.492 -0.916 0.619", "F -2.046 2.089 -2.614", "O 0.777 1.035 2.318", "O -1.834 1.103 1.345", "O -1.792 -1.703 1.600", "H -1.081 0.750 -0.179", "H -0.147 -1.944 -1.518", "H 0.217 -0.265 -3.077", "H 2.754 0.975 -0.180", "H 3.390 0.166 -2.337", "H 3.242 -1.360 -0.504", "H -1.523 1.487 -2.008", "H 0.760 0.256 1.697", "H 0.890 0.655 3.202", "H -0.995 1.241 1.842", "H -2.052 0.163 1.532", "H -0.903 -1.499 1.198", "H -2.287 -2.154 0.900"], "intermediate 1": ["O 0.005 1.146 -0.091", "Si -0.805 0.967 -1.788", "Si -0.858 -1.389 -1.679", "F -1.494 0.844 -3.427", "F 0.681 3.336 0.524", "O -1.278 -0.113 2.019", "O 2.225 -0.359 0.298", "O 1.003 -1.604 2.419", "H -0.518 0.764 0.656", "H -1.987 1.749 -1.328", "H 0.378 1.688 -2.329", "H -2.223 -1.903 -1.993", "H 0.049 -1.976 -2.710", "H -0.463 -1.987 -0.373", "H 0.369 2.353 0.252", "H -1.401 0.452 2.797", "H -0.503 -0.688 2.239", "H 2.960 0.220 0.551", "H 1.463 0.252 0.113", "H 1.519 -1.217 1.667", "H 0.876 -2.535 2.183"], "saddle 2": ["O 1.450 0.260 0.816", "Si 1.930 0.843 -0.652", "Si -0.125 -0.832 -2.155", "F 3.278 1.676 -0.142", "F -2.584 -1.056 1.272", "O -1.872 0.921 0.128", "O -0.261 2.095 1.976", "O 0.017 -1.982 1.247", "H 0.888 -0.558 0.888", "H 1.149 1.966 -1.195", "H 2.549 -0.118 -1.584", "H 0.437 -0.578 -3.546", "H -1.538 -1.247 -2.554", "H 0.445 -2.225 -1.925", "H -2.304 -0.182 0.773", "H -1.345 1.432 0.800", "H -1.201 0.579 -0.526", "H -0.531 1.869 2.879", "H 0.449 1.452 1.747", "H -0.937 -1.755 1.279", "H 0.106 -2.560 0.473"], "intermediate 2": ["O 1.491 -0.095 0.596", "Si 2.601 0.457 -0.461", "Si -1.146 0.562 -2.061", "F 4.079 0.183 0.173", "F -2.169 -1.824 1.482", "O -2.331 0.481 0.992", "O -0.119 1.515 2.147", "O 0.045 -2.195 -0.019", "H 0.958 -0.929 0.390", "H 2.572 -0.279 -1.737", "H 2.505 1.921 -0.579", "H 0.226 1.231 -2.147", "H -1.631 0.949 -3.456", "H -0.661 -0.846 -2.435", "H -2.263 -0.753 1.264", "H -1.574 0.912 1.478", "H -2.075 0.572 0.004", "H 0.521 0.949 1.654", "H -0.003 1.276 3.080", "H -0.763 -2.146 0.544", "H -0.266 -1.943 -0.908"], "saddle 3": ["O 1.463 -0.136 0.535", "Si 2.454 0.179 -0.715", "Si -1.223 0.979 -2.214", "F 3.995 0.132 -0.178", "F -2.172 -1.846 1.086", "O -2.268 0.513 0.714", "O -0.154 1.534 1.981", "O 0.314 -2.434 0.835", "H 1.043 -1.053 0.664", "H 2.379 -0.852 -1.766", "H 2.252 1.562 -1.176", "H 0.070 0.250 -2.544", "H -0.798 2.379 -2.631", "H -2.014 0.604 -3.457", "H -2.235 -0.562 0.887", "H -1.532 0.918 1.264", "H -1.952 0.680 -0.325", "H 0.514 0.974 1.518", "H -0.069 1.311 2.920", "H -0.665 -2.246 0.959", "H 0.599 -2.886 1.643"], "the products' complex": ["O 0.260 -0.825 1.630", "Si 1.142 0.533 2.120", "Si -2.480 0.566 0.181", "F 2.013 0.465 0.578", "F 0.287 0.595 3.643", "O 0.382 -2.496 -0.567", "O 1.278 1.272 -1.869", "O -0.244 -0.829 -2.760", "H -0.385 -1.123 2.288", "H 2.431 0.330 2.830", "H 0.643 1.884 1.761", "H -3.702 1.152 -0.428", "H -2.485 0.859 1.635", "H -2.491 -0.899 -0.039", "H 2.103 1.399 -2.362", "H 0.353 -1.879 0.200", "H -1.288 1.173 -0.453", "H 0.157 -1.177 -3.571", "H 1.560 0.996 -0.966", "H 0.320 -0.056 -2.507", "H 0.145 -1.941 -1.342"], "saddle 4": ["O -0.481 -1.453 -0.415", "Si -0.029 -0.538 -1.716", "Si 2.803 0.154 -0.636", "F 0.328 -1.408 2.251", "F -1.311 -0.919 -2.692", "O -1.837 1.807 1.124", "O -2.942 -0.652 0.634", "O 0.614 0.913 1.779", "H -3.626 -0.702 -0.050", "H -0.193 0.917 -1.584", "H 1.098 -1.047 -2.517", "H 3.157 0.847 -1.944", "H 3.496 -1.175 -0.885", "H 3.868 0.789 0.252", "H 0.437 -0.376 2.111", "H -2.316 0.967 0.909", "H -1.823 2.307 0.293", "H 0.027 -1.466 0.420", "H -2.141 -1.052 0.225", "H 1.141 0.805 0.936", "H -0.273 1.284 1.506"], "intermediate 3": ["O 1.203 -0.948 0.274", "Si -0.100 -1.448 1.787", "Si -1.408 0.464 1.364", "F 0.150 -0.594 -1.980", "F -1.123 -1.989 3.072", "O -2.359 -1.264 -2.198", "O 1.071 1.833 -2.011", "O 2.413 1.490 0.347", "H 0.773 -0.856 -0.644", "H -0.303 -2.660 0.961", "H 1.110 -1.336 2.634", "H -1.830 1.100 2.645", "H -2.660 0.071 0.652", "H -0.739 1.505 0.541", "H 1.966 1.729 -0.506", "H -1.407 -0.992 -2.094", "H -2.802 -0.919 -1.409", "H 1.645 1.930 -2.786", "H 0.700 0.907 -2.070", "H 2.013 2.070 1.012", "H 1.688 -0.091 0.408"]}, "run_times": ["search by a learned potential (OrbMol-v2) plus a model of solvation, 2 runs (12 to 21 atoms): 333 to 1,576 s each on 16 vCPUs (AMD EPYC, Intel Xeon).", "convergence of saddles, with the descents to their ends, by B3LYP-D4 in C-PCM water, in PySCF, 10 runs (21 atoms): 55 to 831 s each on 8 vCPUs (AMD EPYC, Intel Xeon).", "relaxation of the lowest candidates by B3LYP-D4 in C-PCM water, in PySCF, 5 runs (21 atoms): 236 to 352 s each on 8 vCPUs (AMD EPYC, Intel Xeon).", "vibrations by B3LYP-D4 in C-PCM water, in PySCF, 9 runs (21 atoms): 227 to 366 s each on 16 vCPUs (AMD EPYC, Intel Xeon).", "search by a learned potential (OrbMol-v2) plus a model of solvation, 4 runs (2 to 9 atoms): 11 to 99 s each on 4 vCPUs (AMD EPYC).", "relaxation of the lowest candidates by B3LYP-D4 in C-PCM water, in PySCF, 5 runs (2 to 12 atoms): 12 to 105 s each on 4 vCPUs (AMD EPYC, Intel Xeon).", "vibrations by B3LYP-D4 in C-PCM water, in PySCF, 5 runs (2 to 12 atoms): 7 to 189 s each on 4 vCPUs (AMD EPYC).", "def2-TZVPD single points in PySCF, in four functionals in SMD water, and in ωB97M-V also in C-PCM and a vacuum, 14 runs (2 to 21 atoms): 11 to 411 s each on 4 vCPUs (AMD EPYC, Intel Xeon)."]}